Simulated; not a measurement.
{"formula": "Sr2MgMoO6", "space_group": "C2/m", "property": "orbital make-up of the electronic states", "method": {"name": "r²SCAN, with Löwdin's projections of the states", "program": "our DFT code", "known_error": "In our tests on 61 crystals, our DFT code and VASP agreed within 0.05 eV on a centre and 1 point on a share nine times in ten, but another choice of orbitals often changes a share by 10 to 60% of itself, and typically moves a centre by 0.1 eV, or by 0.3 for an early metal's d and 0.7 for a metal's p."}, "notes": ["Our DFT code projects the states on free atoms' orbitals, made orthogonal by Löwdin's method, and our own script averages over energy, so counts and shares are approximate.", "A shell's centre is the mean energy of the middle 80% of its filled states, over all its element's atoms, and its marks are the means around their 10% and 90% points. Its count includes its share of the bonds, so a formally empty shell has one too.", "What a shell has below the lowest energy that is counted, as in the 2s bands of N, O and F, is left out, so its count can be short.", "Energies are from the valence-band top, and states are counted down to −12 eV. A shell may have gaps between its marks, so its centre is a mean and needn't be a level. Weight in a distant band can pull a mark far out, and the centre too.", "The shares of the highest filled and the lowest empty state are means over any states that are degenerate with them. Those within 0.3 eV can differ, since a flatter band nearby can outweigh that state.", "The rest of the states lies in shells that aren't named, such as most elements' outer s, or in no orbital, as between the atoms. Most metals' empty p shells aren't projected on, so their neighbours' counts and shares take in part of that weight.", "The empty d shell of Sr is projected on for the shares, and not for the counts.", "The d shell of Sr is wide enough to take in part of the neighbours' states, so its weight in the filled states can be too high.", "The remaining notes are on the crystal's structure and ground state.", "A measured crystal that otherwise matches it is reported with a distortion to a lower symmetry, which the calculated one lacks.", "The gap in r²SCAN is typically 20 to 30% too narrow, by our tests."], "values": {"filled_shells": {"Mo 4d": {"electrons_per_atom": 3.3, "centre_eV": -4.22, "lower_mark_eV": -4.9, "upper_mark_eV": -3.4}, "O 2p": {"electrons_per_atom": 5.1, "centre_eV": -2.02, "lower_mark_eV": -4.4, "upper_mark_eV": -0.5}}, "shares_within_0.3_eV_of_the_valence_band_top_percent": {"O 2p": 97, "Sr 4d": 2, "the rest": 1}, "shares_within_0.3_eV_of_the_conduction_band_bottom_percent": {"Mo 4d": 62, "O 2p": 25, "Sr 4d": 7, "the rest": 5}, "shares_of_the_highest_filled_state_percent": {"O 2p": 98, "Sr 4d": 2, "the rest": 1}, "shares_of_the_lowest_empty_state_percent": {"Mo 4d": 67, "O 2p": 18, "Sr 4d": 9, "the rest": 5}}, "structure": {"cell": {"a": 9.658, "b": 5.576, "c": 5.609, "beta": 125.44}, "sites": [["Sr", "4i", 0.2502, 0, 0.7479], ["Mg", "2a", 0, 0, 0], ["Mo", "2d", 0, 0.5, 0.5], ["O", "4i", 0.2593, 0, 0.2112], ["O", "8j", 0.025, 0.2582, 0.2849]], "relaxed_in": "r²SCAN", "starting_structure": "a calculated one from the Alexandria database"}, "ground_state": {"method": "r²SCAN", "program": "our DFT code", "energy_above_hull_meV_per_atom": 0, "magnetic_order": "none"}, "run_times": {"this_property": ["Our DFT code, r²SCAN single point with density of states, 2 runs (10 atoms, 6×6×6 k-mesh, 12×12×12 k-mesh for the density of states): 20 to 21 s each on 16 vCPUs (AMD EPYC).", "Of these, the runs added for the analysis of the shells (methods run: r²SCAN) used 5.6 vCPU-minutes.", "Of these, the runs added for the analysis of the band edges (methods run: r²SCAN) used 5.3 vCPU-minutes.", "A calculation may also rest on runs that weren't added for it."]}}